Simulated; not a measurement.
{"formula": "Cu2HfSeS2", "space_group": "C2/m", "property": "spin–orbit splittings at the band edges", "method": {"name": "r²SCAN with spin–orbit coupling", "program": "dft", "known_error": "In our tests on 11 semiconductors with no atom heavier than tellurium, r²SCAN's split-off energies were typically 5% under the measured ones (in Carrier and Wei, arXiv:cond-mat/0403409), while its gaps are usually too narrow, and its spin splittings have had only one test against measurement (Sakano et al., arXiv:1205.3005)."}, "notes": ["The bands, and so the gap, were made self-consistent with spin–orbit coupling, with no atom moved.", "The crystal has an inversion, which with time reversal keeps every level twofold, so no band's spins are split.", "Coordinates of k are in the reciprocal axes of the conventional cell.", "The remaining notes are on the crystal's structure and ground state.", "r²SCAN puts Cu's and Ag's filled d levels too high, so such a compound's gap is typically 0.6 to 1.1 eV too narrow, and can close."], "values": {"r²SCAN_gap_without_the_coupling_eV": 0.77, "r²SCAN_gap_with_the_coupling_eV": 0.77, "valence_top_at": "zone-boundary point k = (0, 0, 0.5)", "conduction_bottom_at": "zone-boundary point k = (0, 0, 0.5)", "valence_spin_splitting_meV": 0, "valence_spin_splitting_coefficient_α_eV_Å": 0, "conduction_spin_splitting_meV": 0, "conduction_spin_splitting_coefficient_α_eV_Å": 0}, "structure": {"cell": {"a": 18.673, "b": 3.763, "c": 6.684, "beta": 97.37}, "sites": [["Cu", "4i", 0.0465, 0, 0.1638], ["Cu", "4i", 0.297, 0, 0.5253], ["Hf", "4i", 0.3467, 0, 0.9536], ["Se", "4i", 0.0851, 0, 0.8224], ["S", "4i", 0.2439, 0, 0.211], ["S", "4i", 0.4124, 0, 0.663]], "relaxed_in": "r²SCAN", "starting_structure": "a calculated one from the Open Quantum Materials Database"}, "ground_state": {"method": "r²SCAN", "program": "dft", "energy_above_hull_meV_per_atom": 24, "magnetic_order": "none"}, "notes_on_the_results": {"notes": ["Without the coupling, neither edge is a threefold level that lies clear of the other bands, so no split-off energy is given."]}, "run_times": {"this_property": ["r²SCAN+SOC single point with band energies (12 atoms, 80 k-points, with a search for the band edges over many further k-points): 11 s on 16 vCPUs (AMD EPYC)."]}}